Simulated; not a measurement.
{"series": "A molecule breaks one of a surface atom's bonds (the etchant: H₂O; the proton's relay: none; the atom's end groups: F; the atom's bonds to the solid: 3; the kind of bond: an end group's)", "what_changes": "the surface and its site", "about": "These values are gathered from the members' own records, and the series may have further members that aren't given here. A pair of members is compared in the methods that have both. The methods disagree on it if two put it in opposite orders, each by more than any stated margin, and it's otherwise too close to tell if one is within that margin. Signs are counted likewise. A percentage is null where the mean size is within the margin. Agreement between methods doesn't show that they're right.", "quantities": [{"quantity": "the barrier from the lowest earlier minimum on the surface to the saddle, in eV", "methods_and_checks": [{"for": ["Ge(100)-(2×1), with one F on each dimer atom; site 1; (*Ge)₂(*GeF)GeF; bond to F", "Si(100)-(2×1), with one F on each dimer atom; site 1; (*Si)₂(*SiF)SiF; bond to F", "Si(110), with one F on each top Si atom; site 1; (*Si)(*SiF)₂SiF; bond to F", "Si(111), with one F on each top Si atom; site 1; (*Si)₃SiF; bond to F"], "about": "Plane-wave PAW DFT on slabs in VASP 6.6.1, with no zero-point terms. A learned potential proposed the structures, r²SCAN+rVV10 converged them, and any other method is a single point on those. Where 17 saddles from the same search were set against experiments, mostly for small molecules on silicon and metals, r²SCAN+rVV10's energy from the gas was off by 0.38 eV on average (70% of their mean size), and too low in 16. Against seven measured activation energies of eliminations from silanes, halodisilanes and germanes in the gas, r²SCAN+rVV10 with zero-point terms was off by 0.18 eV on average (8%), and missed our mark on the changes between like reactions (0.28 eV off, or about 100% of their mean size). On those molecules ωB97M-V (7%) and CCSD(T) (5%) met our marks. The highest step of one atom's removal didn't predict the measured activation energies of eight whole etches of Si and SiO₂, and missed our mark. Three of those, all by halogens or their atoms, had a stage for which no path to a stable product was found, and the other five were off by 0.8 eV on average (about 80%). These checks, and any counts of repeated searches, are from calculations in our DFT code, another code. The quickest 26 of 28 steps that were searched afresh in both codes had the same sort of outcome, though in one a search found only a part of the path. Their r²SCAN+rVV10 barriers and other energies differed by a mean 0.018 eV (under 2%), and by at most 0.05 eV but for two reaction energies (0.13 and 0.28 eV), whose searches probably found different products. The other 2 weren't compared. RPBE has no dispersion term, so can put a state that dispersion binds, as it does a large adsorbed molecule, far too high. The methods' agreement is therefore also counted without it. A value “on a cluster” is a hybrid's on the slab, corrected to the named method on a cluster that is cut from it, and so isn't independent of that hybrid's."}, {"for": ["Ge(110), with one F on each top Ge atom; site 1; (*Ge)(*GeF)₂GeF; bond to F"], "about": "Plane-wave PAW DFT on slabs in VASP 6.6.1, with no zero-point terms. A learned potential proposed the structures, r²SCAN+rVV10 converged them, and any other method is a single point on those. Where 17 saddles from the same search were set against experiments, mostly for small molecules on silicon and metals, r²SCAN+rVV10's energy from the gas was off by 0.38 eV on average (70% of their mean size), and too low in 16. Against seven measured activation energies of eliminations from silanes, halodisilanes and germanes in the gas, r²SCAN+rVV10 with zero-point terms was off by 0.18 eV on average (8%), and missed our mark on the changes between like reactions (0.28 eV off, or about 100% of their mean size). On those molecules ωB97M-V (7%) and CCSD(T) (5%) met our marks. The highest step of one atom's removal didn't predict the measured activation energies of eight whole etches of Si and SiO₂, and missed our mark. Three of those, all by halogens or their atoms, had a stage for which no path to a stable product was found, and the other five were off by 0.8 eV on average (about 80%). These checks, and any counts of repeated searches, are from calculations in our DFT code, another code. The quickest 26 of 28 steps that were searched afresh in both codes had the same sort of outcome, though in one a search found only a part of the path. Their r²SCAN+rVV10 barriers and other energies differed by a mean 0.018 eV (under 2%), and by at most 0.05 eV but for two reaction energies (0.13 and 0.28 eV), whose searches probably found different products. The other 2 weren't compared. RPBE has no dispersion term, so can put a state that dispersion binds, as it does a large adsorbed molecule, far too high. The methods' agreement is therefore also counted without it."}], "members": [{"member": "Ge(100)-(2×1), with one F on each dimer atom; site 1; (*Ge)₂(*GeF)GeF; bond to F", "r²SCAN+rVV10": 0.68, "CCSD(T) on a cluster": 0.88, "HSE06-D3(BJ)": 0.74, "rev-vdW-DF2": 0.53, "RPBE": 0.71, "ωB97M-V on a cluster": 0.78}, {"member": "Ge(110), with one F on each top Ge atom; site 1; (*Ge)(*GeF)₂GeF; bond to F", "r²SCAN+rVV10": 0.38, "HSE06-D3(BJ)": 0.49, "rev-vdW-DF2": 0.33, "RPBE": 0.65}, {"member": "Si(100)-(2×1), with one F on each dimer atom; site 1; (*Si)₂(*SiF)SiF; bond to F", "r²SCAN+rVV10": 1.14, "CCSD(T) on a cluster": 1.33, "HSE06-D3(BJ)": 1.17, "rev-vdW-DF2": 1.03, "RPBE": 1.12, "ωB97M-V on a cluster": 1.2}, {"member": "Si(110), with one F on each top Si atom; site 1; (*Si)(*SiF)₂SiF; bond to F", "note": "Its own record lists a doubt.", "r²SCAN+rVV10": 1.16, "CCSD(T) on a cluster": 1.33, "HSE06-D3(BJ)": 1.18, "rev-vdW-DF2": 1.03, "RPBE": 1.39, "ωB97M-V on a cluster": 1.21}, {"member": "Si(111), with one F on each top Si atom; site 1; (*Si)₃SiF; bond to F", "note": "Its own record lists a doubt.", "r²SCAN+rVV10": 0.92, "CCSD(T) on a cluster": 1.11, "HSE06-D3(BJ)": 0.94, "rev-vdW-DF2": 0.8, "RPBE": 0.93, "ωB97M-V on a cluster": 0.99}], "agreement": {"margin": 0.03, "all methods but CCSD(T) on a cluster and RPBE and ωB97M-V on a cluster": {"on_each_member's_sign": {"agree": 5, "disagree": 0}, "on_each_pair's_order": {"agree": 9, "disagree": 0, "too_close_to_tell": 1}}, "all methods": {"on_each_member's_sign": {"agree": 5, "disagree": 0}, "on_each_pair's_order": {"agree": 9, "disagree": 0, "too_close_to_tell": 1}}, "HSE06-D3(BJ) against r²SCAN+rVV10": {"on_each_member's_sign": {"agree": 5, "disagree": 0}, "on_each_pair's_order": {"agree": 9, "disagree": 0, "too_close_to_tell": 1}, "mean_difference": 0.048, "mean_absolute_difference_as_percent_of_the_mean_size": 5.6, "mean_absolute_difference_in_changes_between_members_as_percent_of_their_mean_size": 10.9}, "rev-vdW-DF2 against r²SCAN+rVV10": {"on_each_member's_sign": {"agree": 5, "disagree": 0}, "on_each_pair's_order": {"agree": 9, "disagree": 0, "too_close_to_tell": 1}, "mean_difference": -0.112, "mean_absolute_difference_as_percent_of_the_mean_size": 13.1, "mean_absolute_difference_in_changes_between_members_as_percent_of_their_mean_size": 10.9}, "RPBE against r²SCAN+rVV10": {"on_each_member's_sign": {"agree": 5, "disagree": 0}, "on_each_pair's_order": {"agree": 9, "disagree": 0, "too_close_to_tell": 1}, "mean_difference": 0.104, "mean_absolute_difference_as_percent_of_the_mean_size": 13.1, "mean_absolute_difference_in_changes_between_members_as_percent_of_their_mean_size": 39.6}, "CCSD(T) on a cluster against r²SCAN+rVV10": {"on_each_member's_sign": {"agree": 4, "disagree": 0}, "on_each_pair's_order": {"agree": 5, "disagree": 0, "too_close_to_tell": 1}, "mean_difference": 0.188, "mean_absolute_difference_as_percent_of_the_mean_size": 19.2, "mean_absolute_difference_in_changes_between_members_as_percent_of_their_mean_size": 5.4}, "ωB97M-V on a cluster against r²SCAN+rVV10": {"on_each_member's_sign": {"agree": 4, "disagree": 0}, "on_each_pair's_order": {"agree": 5, "disagree": 0, "too_close_to_tell": 1}, "mean_difference": 0.07, "mean_absolute_difference_as_percent_of_the_mean_size": 7.2, "mean_absolute_difference_in_changes_between_members_as_percent_of_their_mean_size": 9.6}}}, {"quantity": "the largest rise on the whole way from the reactants to the products, any desorption included, in eV", "methods_and_checks": [{"for": ["Ge(100)-(2×1), with one F on each dimer atom; site 1; (*Ge)₂(*GeF)GeF; bond to F", "Si(100)-(2×1), with one F on each dimer atom; site 1; (*Si)₂(*SiF)SiF; bond to F", "Si(110), with one F on each top Si atom; site 1; (*Si)(*SiF)₂SiF; bond to F", "Si(111), with one F on each top Si atom; site 1; (*Si)₃SiF; bond to F"], "about": "Plane-wave PAW DFT on slabs in VASP 6.6.1, with no zero-point terms. A learned potential proposed the structures, r²SCAN+rVV10 converged them, and any other method is a single point on those. Where 17 saddles from the same search were set against experiments, mostly for small molecules on silicon and metals, r²SCAN+rVV10's energy from the gas was off by 0.38 eV on average (70% of their mean size), and too low in 16. Against seven measured activation energies of eliminations from silanes, halodisilanes and germanes in the gas, r²SCAN+rVV10 with zero-point terms was off by 0.18 eV on average (8%), and missed our mark on the changes between like reactions (0.28 eV off, or about 100% of their mean size). On those molecules ωB97M-V (7%) and CCSD(T) (5%) met our marks. The highest step of one atom's removal didn't predict the measured activation energies of eight whole etches of Si and SiO₂, and missed our mark. Three of those, all by halogens or their atoms, had a stage for which no path to a stable product was found, and the other five were off by 0.8 eV on average (about 80%). These checks, and any counts of repeated searches, are from calculations in our DFT code, another code. The quickest 26 of 28 steps that were searched afresh in both codes had the same sort of outcome, though in one a search found only a part of the path. Their r²SCAN+rVV10 barriers and other energies differed by a mean 0.018 eV (under 2%), and by at most 0.05 eV but for two reaction energies (0.13 and 0.28 eV), whose searches probably found different products. The other 2 weren't compared. RPBE has no dispersion term, so can put a state that dispersion binds, as it does a large adsorbed molecule, far too high. The methods' agreement is therefore also counted without it. A value “on a cluster” is a hybrid's on the slab, corrected to the named method on a cluster that is cut from it, and so isn't independent of that hybrid's."}, {"for": ["Ge(110), with one F on each top Ge atom; site 1; (*Ge)(*GeF)₂GeF; bond to F"], "about": "Plane-wave PAW DFT on slabs in VASP 6.6.1, with no zero-point terms. A learned potential proposed the structures, r²SCAN+rVV10 converged them, and any other method is a single point on those. Where 17 saddles from the same search were set against experiments, mostly for small molecules on silicon and metals, r²SCAN+rVV10's energy from the gas was off by 0.38 eV on average (70% of their mean size), and too low in 16. Against seven measured activation energies of eliminations from silanes, halodisilanes and germanes in the gas, r²SCAN+rVV10 with zero-point terms was off by 0.18 eV on average (8%), and missed our mark on the changes between like reactions (0.28 eV off, or about 100% of their mean size). On those molecules ωB97M-V (7%) and CCSD(T) (5%) met our marks. The highest step of one atom's removal didn't predict the measured activation energies of eight whole etches of Si and SiO₂, and missed our mark. Three of those, all by halogens or their atoms, had a stage for which no path to a stable product was found, and the other five were off by 0.8 eV on average (about 80%). These checks, and any counts of repeated searches, are from calculations in our DFT code, another code. The quickest 26 of 28 steps that were searched afresh in both codes had the same sort of outcome, though in one a search found only a part of the path. Their r²SCAN+rVV10 barriers and other energies differed by a mean 0.018 eV (under 2%), and by at most 0.05 eV but for two reaction energies (0.13 and 0.28 eV), whose searches probably found different products. The other 2 weren't compared. RPBE has no dispersion term, so can put a state that dispersion binds, as it does a large adsorbed molecule, far too high. The methods' agreement is therefore also counted without it."}], "members": [{"member": "Ge(100)-(2×1), with one F on each dimer atom; site 1; (*Ge)₂(*GeF)GeF; bond to F", "r²SCAN+rVV10": 0.9, "CCSD(T) on a cluster": 0.88, "HSE06-D3(BJ)": 0.74, "rev-vdW-DF2": 0.77, "RPBE": 0.71, "ωB97M-V on a cluster": 0.82}, {"member": "Ge(110), with one F on each top Ge atom; site 1; (*Ge)(*GeF)₂GeF; bond to F", "r²SCAN+rVV10": 0.65, "HSE06-D3(BJ)": 0.49, "rev-vdW-DF2": 0.55, "RPBE": 0.65}, {"member": "Si(100)-(2×1), with one F on each dimer atom; site 1; (*Si)₂(*SiF)SiF; bond to F", "r²SCAN+rVV10": 1.14, "CCSD(T) on a cluster": 1.33, "HSE06-D3(BJ)": 1.17, "rev-vdW-DF2": 1.03, "RPBE": 1.12, "ωB97M-V on a cluster": 1.2}, {"member": "Si(110), with one F on each top Si atom; site 1; (*Si)(*SiF)₂SiF; bond to F", "note": "Its own record lists a doubt.", "r²SCAN+rVV10": 1.16, "CCSD(T) on a cluster": 1.33, "HSE06-D3(BJ)": 1.18, "rev-vdW-DF2": 1.03, "RPBE": 1.39, "ωB97M-V on a cluster": 1.21}, {"member": "Si(111), with one F on each top Si atom; site 1; (*Si)₃SiF; bond to F", "note": "Its own record lists a doubt.", "r²SCAN+rVV10": 0.92, "CCSD(T) on a cluster": 1.11, "HSE06-D3(BJ)": 0.94, "rev-vdW-DF2": 0.8, "RPBE": 1.19, "ωB97M-V on a cluster": 0.99}], "agreement": {"margin": 0.03, "all methods but CCSD(T) on a cluster and RPBE and ωB97M-V on a cluster": {"on_each_member's_sign": {"agree": 5, "disagree": 0}, "on_each_pair's_order": {"agree": 8, "disagree": 0, "too_close_to_tell": 2}}, "all methods": {"on_each_member's_sign": {"agree": 5, "disagree": 0}, "on_each_pair's_order": {"agree": 7, "disagree": 1, "too_close_to_tell": 2}}, "HSE06-D3(BJ) against r²SCAN+rVV10": {"on_each_member's_sign": {"agree": 5, "disagree": 0}, "on_each_pair's_order": {"agree": 8, "disagree": 0, "too_close_to_tell": 2}, "mean_difference": -0.05, "mean_absolute_difference_as_percent_of_the_mean_size": 8.2, "mean_absolute_difference_in_changes_between_members_as_percent_of_their_mean_size": 44.4}, "rev-vdW-DF2 against r²SCAN+rVV10": {"on_each_member's_sign": {"agree": 5, "disagree": 0}, "on_each_pair's_order": {"agree": 8, "disagree": 0, "too_close_to_tell": 2}, "mean_difference": -0.118, "mean_absolute_difference_as_percent_of_the_mean_size": 12.4, "mean_absolute_difference_in_changes_between_members_as_percent_of_their_mean_size": 6.3}, "RPBE against r²SCAN+rVV10": {"on_each_member's_sign": {"agree": 5, "disagree": 0}, "on_each_pair's_order": {"agree": 7, "disagree": 1, "too_close_to_tell": 2}, "mean_difference": 0.058, "mean_absolute_difference_as_percent_of_the_mean_size": 14.9, "mean_absolute_difference_in_changes_between_members_as_percent_of_their_mean_size": 92.9}, "CCSD(T) on a cluster against r²SCAN+rVV10": {"on_each_member's_sign": {"agree": 4, "disagree": 0}, "on_each_pair's_order": {"agree": 4, "disagree": 0, "too_close_to_tell": 2}, "mean_difference": 0.133, "mean_absolute_difference_as_percent_of_the_mean_size": 13.8, "mean_absolute_difference_in_changes_between_members_as_percent_of_their_mean_size": 65.0}, "ωB97M-V on a cluster against r²SCAN+rVV10": {"on_each_member's_sign": {"agree": 4, "disagree": 0}, "on_each_pair's_order": {"agree": 4, "disagree": 0, "too_close_to_tell": 2}, "mean_difference": 0.025, "mean_absolute_difference_as_percent_of_the_mean_size": 6.3, "mean_absolute_difference_in_changes_between_members_as_percent_of_their_mean_size": 46.0}}}, {"quantity": "the saddle's energy from the gas, in eV", "methods_and_checks": [{"for": ["Ge(100)-(2×1), with one F on each dimer atom; site 1; (*Ge)₂(*GeF)GeF; bond to F", "Si(100)-(2×1), with one F on each dimer atom; site 1; (*Si)₂(*SiF)SiF; bond to F", "Si(110), with one F on each top Si atom; site 1; (*Si)(*SiF)₂SiF; bond to F", "Si(111), with one F on each top Si atom; site 1; (*Si)₃SiF; bond to F"], "about": "Plane-wave PAW DFT on slabs in VASP 6.6.1, with no zero-point terms. A learned potential proposed the structures, r²SCAN+rVV10 converged them, and any other method is a single point on those. Where 17 saddles from the same search were set against experiments, mostly for small molecules on silicon and metals, r²SCAN+rVV10's energy from the gas was off by 0.38 eV on average (70% of their mean size), and too low in 16. Against seven measured activation energies of eliminations from silanes, halodisilanes and germanes in the gas, r²SCAN+rVV10 with zero-point terms was off by 0.18 eV on average (8%), and missed our mark on the changes between like reactions (0.28 eV off, or about 100% of their mean size). On those molecules ωB97M-V (7%) and CCSD(T) (5%) met our marks. The highest step of one atom's removal didn't predict the measured activation energies of eight whole etches of Si and SiO₂, and missed our mark. Three of those, all by halogens or their atoms, had a stage for which no path to a stable product was found, and the other five were off by 0.8 eV on average (about 80%). These checks, and any counts of repeated searches, are from calculations in our DFT code, another code. The quickest 26 of 28 steps that were searched afresh in both codes had the same sort of outcome, though in one a search found only a part of the path. Their r²SCAN+rVV10 barriers and other energies differed by a mean 0.018 eV (under 2%), and by at most 0.05 eV but for two reaction energies (0.13 and 0.28 eV), whose searches probably found different products. The other 2 weren't compared. RPBE has no dispersion term, so can put a state that dispersion binds, as it does a large adsorbed molecule, far too high. The methods' agreement is therefore also counted without it. A value “on a cluster” is a hybrid's on the slab, corrected to the named method on a cluster that is cut from it, and so isn't independent of that hybrid's."}, {"for": ["Ge(110), with one F on each top Ge atom; site 1; (*Ge)(*GeF)₂GeF; bond to F"], "about": "Plane-wave PAW DFT on slabs in VASP 6.6.1, with no zero-point terms. A learned potential proposed the structures, r²SCAN+rVV10 converged them, and any other method is a single point on those. Where 17 saddles from the same search were set against experiments, mostly for small molecules on silicon and metals, r²SCAN+rVV10's energy from the gas was off by 0.38 eV on average (70% of their mean size), and too low in 16. Against seven measured activation energies of eliminations from silanes, halodisilanes and germanes in the gas, r²SCAN+rVV10 with zero-point terms was off by 0.18 eV on average (8%), and missed our mark on the changes between like reactions (0.28 eV off, or about 100% of their mean size). On those molecules ωB97M-V (7%) and CCSD(T) (5%) met our marks. The highest step of one atom's removal didn't predict the measured activation energies of eight whole etches of Si and SiO₂, and missed our mark. Three of those, all by halogens or their atoms, had a stage for which no path to a stable product was found, and the other five were off by 0.8 eV on average (about 80%). These checks, and any counts of repeated searches, are from calculations in our DFT code, another code. The quickest 26 of 28 steps that were searched afresh in both codes had the same sort of outcome, though in one a search found only a part of the path. Their r²SCAN+rVV10 barriers and other energies differed by a mean 0.018 eV (under 2%), and by at most 0.05 eV but for two reaction energies (0.13 and 0.28 eV), whose searches probably found different products. The other 2 weren't compared. RPBE has no dispersion term, so can put a state that dispersion binds, as it does a large adsorbed molecule, far too high. The methods' agreement is therefore also counted without it."}], "members": [{"member": "Ge(100)-(2×1), with one F on each dimer atom; site 1; (*Ge)₂(*GeF)GeF; bond to F", "r²SCAN+rVV10": -0.08, "CCSD(T) on a cluster": 0.25, "HSE06-D3(BJ)": 0.11, "rev-vdW-DF2": -0.1, "RPBE": 0.53, "ωB97M-V on a cluster": 0.11}, {"member": "Ge(110), with one F on each top Ge atom; site 1; (*Ge)(*GeF)₂GeF; bond to F", "r²SCAN+rVV10": -0.25, "HSE06-D3(BJ)": 0.01, "rev-vdW-DF2": -0.22, "RPBE": 0.54}, {"member": "Si(100)-(2×1), with one F on each dimer atom; site 1; (*Si)₂(*SiF)SiF; bond to F", "r²SCAN+rVV10": 0.54, "CCSD(T) on a cluster": 0.81, "HSE06-D3(BJ)": 0.65, "rev-vdW-DF2": 0.49, "RPBE": 1.06, "ωB97M-V on a cluster": 0.65}, {"member": "Si(110), with one F on each top Si atom; site 1; (*Si)(*SiF)₂SiF; bond to F", "note": "Its own record lists a doubt.", "r²SCAN+rVV10": 0.73, "CCSD(T) on a cluster": 1.02, "HSE06-D3(BJ)": 0.86, "rev-vdW-DF2": 0.67, "RPBE": 1.41, "ωB97M-V on a cluster": 0.86}, {"member": "Si(111), with one F on each top Si atom; site 1; (*Si)₃SiF; bond to F", "note": "Its own record lists a doubt.", "r²SCAN+rVV10": 0.63, "CCSD(T) on a cluster": 0.93, "HSE06-D3(BJ)": 0.76, "rev-vdW-DF2": 0.58, "RPBE": 1.19, "ωB97M-V on a cluster": 0.78}], "agreement": {"margin": 0.03, "all methods but CCSD(T) on a cluster and RPBE and ωB97M-V on a cluster": {"on_each_member's_sign": {"agree": 3, "disagree": 1, "too_close_to_tell": 1}, "on_each_pair's_order": {"agree": 10, "disagree": 0}}, "all methods": {"on_each_member's_sign": {"agree": 3, "disagree": 2}, "on_each_pair's_order": {"agree": 9, "disagree": 0, "too_close_to_tell": 1}}, "HSE06-D3(BJ) against r²SCAN+rVV10": {"on_each_member's_sign": {"agree": 3, "disagree": 1, "too_close_to_tell": 1}, "on_each_pair's_order": {"agree": 10, "disagree": 0}, "mean_difference": 0.164, "mean_absolute_difference_as_percent_of_the_mean_size": 36.8, "mean_absolute_difference_in_changes_between_members_as_percent_of_their_mean_size": 13.5}, "rev-vdW-DF2 against r²SCAN+rVV10": {"on_each_member's_sign": {"agree": 5, "disagree": 0}, "on_each_pair's_order": {"agree": 10, "disagree": 0}, "mean_difference": -0.03, "mean_absolute_difference_as_percent_of_the_mean_size": 9.4, "mean_absolute_difference_in_changes_between_members_as_percent_of_their_mean_size": 7.9}, "RPBE against r²SCAN+rVV10": {"on_each_member's_sign": {"agree": 3, "disagree": 2}, "on_each_pair's_order": {"agree": 9, "disagree": 0, "too_close_to_tell": 1}, "mean_difference": 0.632, "mean_absolute_difference_as_percent_of_the_mean_size": 141.7, "mean_absolute_difference_in_changes_between_members_as_percent_of_their_mean_size": 24.7}, "CCSD(T) on a cluster against r²SCAN+rVV10": {"on_each_member's_sign": {"agree": 3, "disagree": 1}, "on_each_pair's_order": {"agree": 6, "disagree": 0}, "mean_difference": 0.298, "mean_absolute_difference_as_percent_of_the_mean_size": 60.1, "mean_absolute_difference_in_changes_between_members_as_percent_of_their_mean_size": 7.5}, "ωB97M-V on a cluster against r²SCAN+rVV10": {"on_each_member's_sign": {"agree": 3, "disagree": 1}, "on_each_pair's_order": {"agree": 6, "disagree": 0}, "mean_difference": 0.145, "mean_absolute_difference_as_percent_of_the_mean_size": 29.3, "mean_absolute_difference_in_changes_between_members_as_percent_of_their_mean_size": 10.3}}}, {"quantity": "the adsorption energy, in eV", "methods_and_checks": [{"for": ["Ge(100)-(2×1), with one F on each dimer atom; site 1; (*Ge)₂(*GeF)GeF; bond to F", "Si(100)-(2×1), with one F on each dimer atom; site 1; (*Si)₂(*SiF)SiF; bond to F", "Si(110), with one F on each top Si atom; site 1; (*Si)(*SiF)₂SiF; bond to F", "Si(111), with one F on each top Si atom; site 1; (*Si)₃SiF; bond to F"], "about": "Plane-wave PAW DFT on slabs in VASP 6.6.1, with no zero-point terms. A learned potential proposed the structures, r²SCAN+rVV10 converged them, and any other method is a single point on those. Where 17 saddles from the same search were set against experiments, mostly for small molecules on silicon and metals, r²SCAN+rVV10's energy from the gas was off by 0.38 eV on average (70% of their mean size), and too low in 16. Against seven measured activation energies of eliminations from silanes, halodisilanes and germanes in the gas, r²SCAN+rVV10 with zero-point terms was off by 0.18 eV on average (8%), and missed our mark on the changes between like reactions (0.28 eV off, or about 100% of their mean size). On those molecules ωB97M-V (7%) and CCSD(T) (5%) met our marks. The highest step of one atom's removal didn't predict the measured activation energies of eight whole etches of Si and SiO₂, and missed our mark. Three of those, all by halogens or their atoms, had a stage for which no path to a stable product was found, and the other five were off by 0.8 eV on average (about 80%). These checks, and any counts of repeated searches, are from calculations in our DFT code, another code. The quickest 26 of 28 steps that were searched afresh in both codes had the same sort of outcome, though in one a search found only a part of the path. Their r²SCAN+rVV10 barriers and other energies differed by a mean 0.018 eV (under 2%), and by at most 0.05 eV but for two reaction energies (0.13 and 0.28 eV), whose searches probably found different products. The other 2 weren't compared. RPBE has no dispersion term, so can put a state that dispersion binds, as it does a large adsorbed molecule, far too high. The methods' agreement is therefore also counted without it. A value “on a cluster” is a hybrid's on the slab, corrected to the named method on a cluster that is cut from it, and so isn't independent of that hybrid's."}, {"for": ["Ge(110), with one F on each top Ge atom; site 1; (*Ge)(*GeF)₂GeF; bond to F"], "about": "Plane-wave PAW DFT on slabs in VASP 6.6.1, with no zero-point terms. A learned potential proposed the structures, r²SCAN+rVV10 converged them, and any other method is a single point on those. Where 17 saddles from the same search were set against experiments, mostly for small molecules on silicon and metals, r²SCAN+rVV10's energy from the gas was off by 0.38 eV on average (70% of their mean size), and too low in 16. Against seven measured activation energies of eliminations from silanes, halodisilanes and germanes in the gas, r²SCAN+rVV10 with zero-point terms was off by 0.18 eV on average (8%), and missed our mark on the changes between like reactions (0.28 eV off, or about 100% of their mean size). On those molecules ωB97M-V (7%) and CCSD(T) (5%) met our marks. The highest step of one atom's removal didn't predict the measured activation energies of eight whole etches of Si and SiO₂, and missed our mark. Three of those, all by halogens or their atoms, had a stage for which no path to a stable product was found, and the other five were off by 0.8 eV on average (about 80%). These checks, and any counts of repeated searches, are from calculations in our DFT code, another code. The quickest 26 of 28 steps that were searched afresh in both codes had the same sort of outcome, though in one a search found only a part of the path. Their r²SCAN+rVV10 barriers and other energies differed by a mean 0.018 eV (under 2%), and by at most 0.05 eV but for two reaction energies (0.13 and 0.28 eV), whose searches probably found different products. The other 2 weren't compared. RPBE has no dispersion term, so can put a state that dispersion binds, as it does a large adsorbed molecule, far too high. The methods' agreement is therefore also counted without it."}], "members": [{"member": "Ge(100)-(2×1), with one F on each dimer atom; site 1; (*Ge)₂(*GeF)GeF; bond to F", "r²SCAN+rVV10": -0.76, "CCSD(T) on a cluster": -0.63, "HSE06-D3(BJ)": -0.63, "rev-vdW-DF2": -0.63, "RPBE": -0.17, "ωB97M-V on a cluster": -0.67}, {"member": "Ge(110), with one F on each top Ge atom; site 1; (*Ge)(*GeF)₂GeF; bond to F", "r²SCAN+rVV10": -0.63, "HSE06-D3(BJ)": -0.48, "rev-vdW-DF2": -0.54, "RPBE": -0.1}, {"member": "Si(100)-(2×1), with one F on each dimer atom; site 1; (*Si)₂(*SiF)SiF; bond to F", "r²SCAN+rVV10": -0.61, "CCSD(T) on a cluster": -0.53, "HSE06-D3(BJ)": -0.53, "rev-vdW-DF2": -0.55, "RPBE": -0.07, "ωB97M-V on a cluster": -0.55}, {"member": "Si(110), with one F on each top Si atom; site 1; (*Si)(*SiF)₂SiF; bond to F", "note": "Its own record lists a doubt.", "r²SCAN+rVV10": -0.43, "CCSD(T) on a cluster": -0.31, "HSE06-D3(BJ)": -0.31, "rev-vdW-DF2": -0.36, "RPBE": 0.02, "ωB97M-V on a cluster": -0.35}, {"member": "Si(111), with one F on each top Si atom; site 1; (*Si)₃SiF; bond to F", "note": "Its own record lists a doubt.", "r²SCAN+rVV10": -0.29, "CCSD(T) on a cluster": -0.18, "HSE06-D3(BJ)": -0.18, "rev-vdW-DF2": -0.22, "RPBE": 0.27, "ωB97M-V on a cluster": -0.22}], "agreement": {"margin": 0.03, "all methods but CCSD(T) on a cluster and RPBE and ωB97M-V on a cluster": {"on_each_member's_sign": {"agree": 5, "disagree": 0}, "on_each_pair's_order": {"agree": 9, "disagree": 0, "too_close_to_tell": 1}}, "all methods": {"on_each_member's_sign": {"agree": 3, "disagree": 1, "too_close_to_tell": 1}, "on_each_pair's_order": {"agree": 9, "disagree": 0, "too_close_to_tell": 1}}, "HSE06-D3(BJ) against r²SCAN+rVV10": {"on_each_member's_sign": {"agree": 5, "disagree": 0}, "on_each_pair's_order": {"agree": 9, "disagree": 0, "too_close_to_tell": 1}, "mean_difference": 0.118, "mean_absolute_difference_as_percent_of_the_mean_size": 21.7, "mean_absolute_difference_in_changes_between_members_as_percent_of_their_mean_size": 14.0}, "rev-vdW-DF2 against r²SCAN+rVV10": {"on_each_member's_sign": {"agree": 5, "disagree": 0}, "on_each_pair's_order": {"agree": 9, "disagree": 0, "too_close_to_tell": 1}, "mean_difference": 0.084, "mean_absolute_difference_as_percent_of_the_mean_size": 15.4, "mean_absolute_difference_in_changes_between_members_as_percent_of_their_mean_size": 14.0}, "RPBE against r²SCAN+rVV10": {"on_each_member's_sign": {"agree": 3, "disagree": 1, "too_close_to_tell": 1}, "on_each_pair's_order": {"agree": 9, "disagree": 0, "too_close_to_tell": 1}, "mean_difference": 0.534, "mean_absolute_difference_as_percent_of_the_mean_size": 98.2, "mean_absolute_difference_in_changes_between_members_as_percent_of_their_mean_size": 27.2}, "CCSD(T) on a cluster against r²SCAN+rVV10": {"on_each_member's_sign": {"agree": 4, "disagree": 0}, "on_each_pair's_order": {"agree": 6, "disagree": 0}, "mean_difference": 0.11, "mean_absolute_difference_as_percent_of_the_mean_size": 21.1, "mean_absolute_difference_in_changes_between_members_as_percent_of_their_mean_size": 10.1}, "ωB97M-V on a cluster against r²SCAN+rVV10": {"on_each_member's_sign": {"agree": 4, "disagree": 0}, "on_each_pair's_order": {"agree": 6, "disagree": 0}, "mean_difference": 0.075, "mean_absolute_difference_as_percent_of_the_mean_size": 14.4, "mean_absolute_difference_in_changes_between_members_as_percent_of_their_mean_size": 6.3}}}, {"quantity": "the reaction energy, in eV", "methods_and_checks": [{"for": ["Ge(100)-(2×1), with one F on each dimer atom; site 1; (*Ge)₂(*GeF)GeF; bond to F", "Si(100)-(2×1), with one F on each dimer atom; site 1; (*Si)₂(*SiF)SiF; bond to F", "Si(110), with one F on each top Si atom; site 1; (*Si)(*SiF)₂SiF; bond to F", "Si(111), with one F on each top Si atom; site 1; (*Si)₃SiF; bond to F"], "about": "Plane-wave PAW DFT on slabs in VASP 6.6.1, with no zero-point terms. A learned potential proposed the structures, r²SCAN+rVV10 converged them, and any other method is a single point on those. Where 17 saddles from the same search were set against experiments, mostly for small molecules on silicon and metals, r²SCAN+rVV10's energy from the gas was off by 0.38 eV on average (70% of their mean size), and too low in 16. Against seven measured activation energies of eliminations from silanes, halodisilanes and germanes in the gas, r²SCAN+rVV10 with zero-point terms was off by 0.18 eV on average (8%), and missed our mark on the changes between like reactions (0.28 eV off, or about 100% of their mean size). On those molecules ωB97M-V (7%) and CCSD(T) (5%) met our marks. The highest step of one atom's removal didn't predict the measured activation energies of eight whole etches of Si and SiO₂, and missed our mark. Three of those, all by halogens or their atoms, had a stage for which no path to a stable product was found, and the other five were off by 0.8 eV on average (about 80%). These checks, and any counts of repeated searches, are from calculations in our DFT code, another code. The quickest 26 of 28 steps that were searched afresh in both codes had the same sort of outcome, though in one a search found only a part of the path. Their r²SCAN+rVV10 barriers and other energies differed by a mean 0.018 eV (under 2%), and by at most 0.05 eV but for two reaction energies (0.13 and 0.28 eV), whose searches probably found different products. The other 2 weren't compared. RPBE has no dispersion term, so can put a state that dispersion binds, as it does a large adsorbed molecule, far too high. The methods' agreement is therefore also counted without it. A value “on a cluster” is a hybrid's on the slab, corrected to the named method on a cluster that is cut from it, and so isn't independent of that hybrid's."}, {"for": ["Ge(110), with one F on each top Ge atom; site 1; (*Ge)(*GeF)₂GeF; bond to F"], "about": "Plane-wave PAW DFT on slabs in VASP 6.6.1, with no zero-point terms. A learned potential proposed the structures, r²SCAN+rVV10 converged them, and any other method is a single point on those. Where 17 saddles from the same search were set against experiments, mostly for small molecules on silicon and metals, r²SCAN+rVV10's energy from the gas was off by 0.38 eV on average (70% of their mean size), and too low in 16. Against seven measured activation energies of eliminations from silanes, halodisilanes and germanes in the gas, r²SCAN+rVV10 with zero-point terms was off by 0.18 eV on average (8%), and missed our mark on the changes between like reactions (0.28 eV off, or about 100% of their mean size). On those molecules ωB97M-V (7%) and CCSD(T) (5%) met our marks. The highest step of one atom's removal didn't predict the measured activation energies of eight whole etches of Si and SiO₂, and missed our mark. Three of those, all by halogens or their atoms, had a stage for which no path to a stable product was found, and the other five were off by 0.8 eV on average (about 80%). These checks, and any counts of repeated searches, are from calculations in our DFT code, another code. The quickest 26 of 28 steps that were searched afresh in both codes had the same sort of outcome, though in one a search found only a part of the path. Their r²SCAN+rVV10 barriers and other energies differed by a mean 0.018 eV (under 2%), and by at most 0.05 eV but for two reaction energies (0.13 and 0.28 eV), whose searches probably found different products. The other 2 weren't compared. RPBE has no dispersion term, so can put a state that dispersion binds, as it does a large adsorbed molecule, far too high. The methods' agreement is therefore also counted without it."}], "members": [{"member": "Ge(100)-(2×1), with one F on each dimer atom; site 1; (*Ge)₂(*GeF)GeF; bond to F", "r²SCAN+rVV10": 0.15, "CCSD(T) on a cluster": 0.09, "HSE06-D3(BJ)": 0.11, "rev-vdW-DF2": 0.13, "RPBE": 0.2, "ωB97M-V on a cluster": 0.15}, {"member": "Ge(110), with one F on each top Ge atom; site 1; (*Ge)(*GeF)₂GeF; bond to F", "r²SCAN+rVV10": 0.02, "HSE06-D3(BJ)": 0.01, "rev-vdW-DF2": 0.01, "RPBE": 0.13}, {"member": "Si(100)-(2×1), with one F on each dimer atom; site 1; (*Si)₂(*SiF)SiF; bond to F", "r²SCAN+rVV10": 0.29, "CCSD(T) on a cluster": 0.27, "HSE06-D3(BJ)": 0.24, "rev-vdW-DF2": 0.26, "RPBE": 0.34, "ωB97M-V on a cluster": 0.28}, {"member": "Si(110), with one F on each top Si atom; site 1; (*Si)(*SiF)₂SiF; bond to F", "note": "Its own record lists a doubt.", "r²SCAN+rVV10": 0.2, "CCSD(T) on a cluster": 0.19, "HSE06-D3(BJ)": 0.16, "rev-vdW-DF2": 0.18, "RPBE": 0.3, "ωB97M-V on a cluster": 0.2}, {"member": "Si(111), with one F on each top Si atom; site 1; (*Si)₃SiF; bond to F", "note": "Its own record lists a doubt.", "r²SCAN+rVV10": 0.27, "CCSD(T) on a cluster": 0.25, "HSE06-D3(BJ)": 0.22, "rev-vdW-DF2": 0.24, "RPBE": 0.33, "ωB97M-V on a cluster": 0.25}], "agreement": {"margin": 0.03, "all methods but CCSD(T) on a cluster and RPBE and ωB97M-V on a cluster": {"on_each_member's_sign": {"agree": 4, "disagree": 0, "too_close_to_tell": 1}, "on_each_pair's_order": {"agree": 9, "disagree": 0, "too_close_to_tell": 1}}, "all methods": {"on_each_member's_sign": {"agree": 4, "disagree": 0, "too_close_to_tell": 1}, "on_each_pair's_order": {"agree": 8, "disagree": 0, "too_close_to_tell": 2}}, "HSE06-D3(BJ) against r²SCAN+rVV10": {"on_each_member's_sign": {"agree": 4, "disagree": 0, "too_close_to_tell": 1}, "on_each_pair's_order": {"agree": 9, "disagree": 0, "too_close_to_tell": 1}, "mean_difference": -0.038, "mean_absolute_difference_as_percent_of_the_mean_size": 20.4, "mean_absolute_difference_in_changes_between_members_as_percent_of_their_mean_size": 13.6}, "rev-vdW-DF2 against r²SCAN+rVV10": {"on_each_member's_sign": {"agree": 4, "disagree": 0, "too_close_to_tell": 1}, "on_each_pair's_order": {"agree": 9, "disagree": 0, "too_close_to_tell": 1}, "mean_difference": -0.022, "mean_absolute_difference_as_percent_of_the_mean_size": 11.8, "mean_absolute_difference_in_changes_between_members_as_percent_of_their_mean_size": 7.6}, "RPBE against r²SCAN+rVV10": {"on_each_member's_sign": {"agree": 4, "disagree": 0, "too_close_to_tell": 1}, "on_each_pair's_order": {"agree": 8, "disagree": 0, "too_close_to_tell": 2}, "mean_difference": 0.074, "mean_absolute_difference_as_percent_of_the_mean_size": 39.8, "mean_absolute_difference_in_changes_between_members_as_percent_of_their_mean_size": 25.8}, "CCSD(T) on a cluster against r²SCAN+rVV10": {"on_each_member's_sign": {"agree": 4, "disagree": 0}, "on_each_pair's_order": {"agree": 5, "disagree": 0, "too_close_to_tell": 1}, "mean_difference": -0.0275, "mean_absolute_difference_as_percent_of_the_mean_size": 12.1, "mean_absolute_difference_in_changes_between_members_as_percent_of_their_mean_size": 30.6}, "ωB97M-V on a cluster against r²SCAN+rVV10": {"on_each_member's_sign": {"agree": 4, "disagree": 0}, "on_each_pair's_order": {"agree": 5, "disagree": 0, "too_close_to_tell": 1}, "mean_difference": -0.0075, "mean_absolute_difference_as_percent_of_the_mean_size": 3.3, "mean_absolute_difference_in_changes_between_members_as_percent_of_their_mean_size": 14.3}}}]}